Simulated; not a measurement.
{"formula": "YSc4Se6", "space_group": "Cmcm", "property": "relaxed structure and formation energy", "method": {"name": "r²SCAN", "program": "dft", "known_error": "On compounds other than oxides and halides in our tests, it missed measured formation enthalpies by 0.06 eV per atom and volumes by 1.6% on average. Its competing phases and elements may have used any of our builds. Put on one zero, their energies agreed within 0.13 meV per atom in nine of ten, but about one magnetic run in fifty ended in another state."}, "notes": ["A learned potential took the relaxation's first steps, and DFT finished it. No distortion of lower symmetry was looked for, except any that an order of spins or orbitals brings, so the crystal may be unstable against one.", "The hull is built from a list of measured and predicted phases of these elements, in the same method. Most of those were relaxed by a learned potential and then loosely by DFT, which in a few left the potential's cell as it was.", "In our tests the cohesive energies of 22 transition metals missed by 0.4 eV per atom on average, and a compound carries its elements' errors in proportion.", "The states at the Fermi level are averaged over about 0.1 eV.", "A label such as Sc1 counts that element's sites, in the structure's order.", "The formation energy is relative to hcp Y (ferromagnetic in r²SCAN, unlike the real metal; the moments lower that metal by about 40 meV per Y atom), hcp Sc (ferromagnetic in r²SCAN, unlike the real metal; the moments lower that metal by about 40 meV per Sc atom) and trigonal Se.", "Our list of phases has no other structure of this formula, so none was compared."], "values": {"formation_energy_eV_per_atom": -1.951, "energy_above_hull_meV_per_atom": 31, "cohesive_energy_eV_per_atom": 5.17, "band_gap_eV": 0.0, "states_at_fermi_level_per_eV_per_atom": 0.39, "unenhanced_sommerfeld_coefficient_mJ_per_K2_per_mol_of_atoms": 0.91, "density_g_per_cm3": 5.08, "volume_Å3_per_atom": 22.06, "magnetic_order": "none", "dimensions_of_bonding": 3, "is_polar": false, "nearest_neighbours_Å": {"Sc–Se": 2.7, "Y–Se": 2.84}, "neighbours": {"Y": "8 Se (2 at 2.84, 4 at 2.92 and 2 at 3.55 Å) [1 more Se at 4.26 Å]", "Sc1": "6 Se at 2.70 to 2.75 Å [ScSe₆ octahedron]", "Sc2": "6 Se (2 at 2.70 and 4 at 2.74 Å) and 8 Sc at 3.67 to 3.91 Å [ScSe₆ octahedron, angles 86 to 95°]", "Se1": "6 Sc at 2.74 Å", "Se2": "2 Sc at 2.75 Å and 2 Y at 2.84 Å", "Se3": "5 Sc (4 at 2.70 and 1 at 2.74 Å) and 1 Y at 3.55 Å", "Se4": "3 Sc (2 at 2.73 and 1 at 2.74 Å) and 2 Y at 2.92 Å"}, "shortest_distances_of_other_pairs_Å": {"Y–Y": 3.84, "Y–Sc": 3.99}, "lowest_mixture_of_other_formulas": [{"formula": "Sc5Se6", "space_group": "C2/m", "share_of_atoms": 0.8, "formation_energy_eV_per_atom": -1.941, "structure_is_from": "Alexandria"}, {"formula": "Y5Se6", "space_group": "C2/m", "share_of_atoms": 0.2, "formation_energy_eV_per_atom": -2.145, "structure_is_from": "Alexandria"}], "energy_above_that_mixture_meV_per_atom": 31}, "structure": {"cell": {"a": 3.844, "b": 12.702, "c": 19.878}, "sites": [["Y", "4c", 0, 0.1519, 0.25], ["Sc", "8f", 0, 0.0929, 0.6244], ["Sc", "8f", 0, 0.3579, 0.5381], ["Se", "4a", 0, 0, 0], ["Se", "4c", 0, 0.8169, 0.25], ["Se", "8f", 0, 0.269, 0.0878], ["Se", "8f", 0, 0.4524, 0.6619]], "relaxed_in": "r²SCAN", "before_relaxation": {"source": "a calculated one from the Alexandria database", "space_group": "Cmcm", "cell": {"a": 3.855, "b": 12.726, "c": 19.938}, "sites": [["Y", "4c", 0, 0.1518, 0.25], ["Sc", "8f", 0, 0.0925, 0.6243], ["Sc", "8f", 0, 0.358, 0.5374], ["Se", "4a", 0, 0, 0], ["Se", "4c", 0, 0.8177, 0.25], ["Se", "8f", 0, 0.2682, 0.0888], ["Se", "8f", 0, 0.452, 0.6619]]}}, "notes_on_the_results": {"notes": ["Through its 8 Se, Y shares faces with 2 Y, edges with 10 Sc, and corners with 6 Sc. Through its 6 Se, Sc1 shares edges with 3 Y and 7 Sc, and corners with 2 Y and 4 Sc (Sc–Se–Sc 131 to 180°). Through its 6 Se, Sc2 shares edges with 2 Y and 10 Sc, and corners with 1 Y and 4 Sc (Sc–Se–Sc 174 to 180°).", "No lower state came from starting with parallel spins."]}, "run_times": {"relaxation_and_ground_state": ["The learned potential PET-MAD, first guess at the structure, which DFT may not use (22 atoms): 9 s on 4 vCPUs (AMD EPYC).", "r²SCAN single point (22 atoms, 24 k-points, spin-polarised): 28 s on 4 vCPUs (Intel Xeon).", "r²SCAN single point, 4 runs (22 atoms): from 9 s (96 k-points, light settings) to 32 s (96 k-points, spin-polarised, light settings) on 16 vCPUs (Intel Xeon), summing to 95 s.", "r²SCAN relaxation (22 atoms, 80 k-points, 5 steps): 28 s on 16 vCPUs (Intel Xeon).", "r²SCAN single point with band energies (22 atoms, 90 k-points, bands at 101 k-points): 46 s on 16 vCPUs (Intel Xeon).", "Together these used 48 vCPU-minutes."]}}